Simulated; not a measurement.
{"formula": "Ta3Cr3N", "space_group": "Fd-3m", "property": "orbital make-up of the electronic states", "method": {"name": "r²SCAN, with Löwdin's projections of the states", "program": "our DFT code", "known_error": "In our tests on 61 crystals, our DFT code and VASP agreed within 0.05 eV on a centre and 1 point on a share nine times in ten, but another choice of orbitals often changes a share by 10 to 60% of itself, and typically moves a centre by 0.1 eV, or by 0.3 for an early metal's d and 0.7 for a metal's p."}, "notes": ["Our DFT code projects the states on free atoms' orbitals, made orthogonal by Löwdin's method, and our own script averages over energy, so counts and shares are approximate.", "A shell's centre is the mean energy of the middle 80% of its filled states, over all its element's atoms, and its marks are the means around their 10% and 90% points. Its count includes its share of the bonds, so a formally empty shell has one too.", "What a shell has below the lowest energy that is counted, as in the 2s bands of N, O and F, is left out, so its count can be short.", "Energies are from the Fermi level, and states are counted down to −12 eV. A shell may have gaps between its marks, so its centre is a mean and needn't be a level. Weight in a distant band can pull a mark far out, and the centre too.", "Densities of states are of both spins, and are converged to about 5%, except beside narrow peaks and in dips. Those at the Fermi level are averaged over about 0.1 eV, so beside a steep edge they take in its tail.", "The rest of the states lies in shells that aren't named, such as most elements' outer s, or in no orbital, as between the atoms. Most metals' empty p shells aren't projected on, so their neighbours' counts and shares take in part of that weight.", "These states are calculated without spin–orbit coupling, which would split Ta 5d.", "The remaining notes are on the crystal's structure and ground state.", "r²SCAN can give a metal moments that are too large, or that the real one lacks, and can choose the wrong order.", "r²SCAN puts the magnetic metals Cr, Fe and Co too low in energy beside many of their compounds, so this crystal's energy above the hull may be too high."], "values": {"filled_shells": {"Ta 5d": {"electrons_per_atom": 3.8, "centre_eV": -2.87, "lower_mark_eV": -6.5, "upper_mark_eV": -0.9}, "Cr 3d": {"electrons_per_atom": 5.1, "centre_eV": -2.18, "lower_mark_eV": -3.8, "upper_mark_eV": -0.7}, "N 2p": {"electrons_per_atom": 4.1, "centre_eV": -6.59, "lower_mark_eV": -8.0, "upper_mark_eV": -3.7}}, "states_at_the_fermi_level_per_eV_per_atom": 0.6, "mean_states_per_eV_per_atom_in_ranges_from_the_fermi_level": {"−1.5 to 0 eV": 0.74, "−0.3 to 0 eV": 0.36, "0 to 0.3 eV": 0.75, "0 to 1.5 eV": 0.92}, "shares_at_the_fermi_level_percent": {"Cr 3d": 61, "Ta 5d": 32, "N 2p": 1, "the rest": 6}, "states_at_the_fermi_level_per_eV_per_atom_of_its_element": {"Ta 5d": 0.45, "Cr 3d": 0.85, "N 2p": 0.055}}, "structure": {"origin_choice": 2, "cell": {"a": 11.407}, "sites": [["Ta", "48f", 0.4321, 0.125, 0.125], ["Cr", "16c", 0, 0, 0], ["Cr", "32e", 0.2042, 0.2042, 0.2042], ["N", "16d", 0.5, 0.5, 0.5]], "relaxed_in": "r²SCAN", "starting_structure": "a calculated one from the Materials Project"}, "ground_state": {"method": "r²SCAN", "program": "our DFT code", "energy_above_hull_meV_per_atom": 40, "magnetic_order": "ferrimagnetic"}, "notes_on_the_results": {"notes": ["Within 1.5 eV of the Fermi level the density of states, per eV and atom and averaged over about 0.1 eV, is highest (1.20) at −1.30 eV. Within 1.5 eV of the Fermi level it is lowest (0.29) at −0.20 eV."]}, "run_times": {"this_property": ["Our DFT code, r²SCAN single point with density of states (28 atoms, 6×6×6 k-mesh, 10×10×10 k-mesh for the density of states, spin-polarised): 1.7 min on 16 vCPUs (AMD EPYC)."]}}